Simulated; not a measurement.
{"formula": "Sc2HfIr3", "space_group": "P4/mmm", "property": "core-level shift in X-ray photoemission", "of": {"line": "Sc 2p", "reference": "scandium, in space group 194"}, "method": {"name": "r²SCAN without spin–orbit coupling, with a core electron lifted to the Fermi level on one atom in a supercell of 48 atoms, and the valence electrons relaxed (ΔSCF). Our own script subtracts the reference crystal's result", "program": "VASP 6.6.1", "known_error": "In our tests on 43 lines of metals it missed the measured shifts by 0.3 eV on average, and Pd's and Pt's in intermetallics were about 0.6 too high."}, "notes": ["A positive shift is a higher binding energy than the reference's. The initial-state part is from the level's depth in the ground state, and the screening part is positive where the hole is screened less well than in the reference. Satellites, vibrations and surfaces are left out.", "The level's depth is from the crystal's own cell, and the screening part from two runs of the supercell with the same settings, with the hole and without. There the hole's atom is a species of its own, and the others may have softer PAW files.", "The reference was calculated at its measured structure."], "caution": "The crystal's structure or ground state is in some doubt; see the notes after the results.", "structure": {"cell": {"a": 3.14, "c": 10.3}, "sites": [["Sc", "2g", 0, 0, 0.3379], ["Hf", "1a", 0, 0, 0], ["Ir", "1d", 0.5, 0.5, 0.5], ["Ir", "2h", 0.5, 0.5, 0.164]], "relaxed_in": "r²SCAN", "starting_structure": "a calculated one from the Alexandria database"}, "values": {"binding_energy_from_the_fermi_level_eV": 398.89, "binding_energy_shift_eV": 0.59, "initial_state_part_eV": -0.06, "screening_part_eV": 0.65, "counted_from": "the Fermi level", "reference_counted_from": "the Fermi level"}, "ground_state": {"method": "r²SCAN", "program": "our DFT code", "energy_above_hull_meV_per_atom": 17, "magnetic_order": "none"}, "notes_on_the_results": {"notes": ["The remaining notes are on the crystal's structure and ground state.", "Another structure of this formula, one from Alexandria in space group Cmmm, lies 6 meV per atom below the crystal."]}, "run_times": {"this_property": ["VASP, r²SCAN ground state with its core levels, 2 runs: 26 s (2 atoms, 5,200 k-points) and 88 s (6 atoms, 864 k-points) on 16 vCPUs.", "VASP, r²SCAN ΔSCF core-level binding energy from a ground state and a core-hole run, 2 runs: 11 min (36 atoms, 48 k-points) and 16 min (48 atoms, 36 k-points) on 16 vCPUs (Intel Xeon).", "Together these used 7.6 vCPU-hours.", "Its runs, timed or not, include those on its reference."]}}